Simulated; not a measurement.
{"formula": "Ba2RhAu", "space_group": "Amm2", "property": "optical response and colour of a metal", "method": {"name": "r²SCAN", "program": "dft", "known_error": "In our tests on 21 metals, its reflectance near 633 nm missed the measured one by 4 percentage points in the median, but by 19 to 28 in copper, TiN and AuAl₂, and in an earlier test by 38 in VN."}, "notes": ["The spectrum is that of independent particles, without local fields or spin–orbit coupling. The free electrons' damping isn't calculated, but taken as 0.1 eV. The transitions between bands are smeared by 0.1 eV, and their lifetimes, which would smooth peaks and dips, are left out.", "A reflectance is a flat surface's at normal incidence, and the colour is that of its mirror reflection in daylight. They and ε are means over polarisations. The film is free-standing and has that mean ε, and the sunlight is AM1.5G. The sphere is far smaller than the wavelength, and a value for a range is a mean over photon energy.", "r²SCAN puts the filled d bands of Au too high, so any transitions from them begin too low, in a true metal by some tenths of an eV.", "The lowest plasmon is taken as the first energy at which ε₁ rises through zero with an ε₂ under 2, or under 5 if that zero is sharp. The strongest peak of energy loss can lie far higher."], "structure": {"cell": {"a": 4.648, "b": 4.543, "c": 11.693}, "sites": [["Ba", "2a", 0, 0, 0], ["Ba", "2b", 0.5, 0, 0.2806], ["Rh", "2a", 0, 0, 0.7049], ["Au", "2b", 0.5, 0, 0.5766]], "relaxed_in": "r²SCAN", "starting_structure": "a calculated one, made by putting other elements into a structure from the Materials Project or the Crystallography Open Database and relaxing it with the learned potential PET-OMat"}, "values": {"unscreened_plasma_energy_of_free_electrons_eV": 1.75, "least_unscreened_plasma_energy_over_polarisations_eV": 1.39, "polarisation_of_plasmon_and_onset": "along a", "lowest_plasmon_eV": 7.76, "interband_onset_eV": null, "reflectance_percent": {"450 nm": 49, "550 nm": 49, "633 nm": 49, "650 nm": 49}, "permittivity_at_633_nm": {"ε1": 2.4, "ε2": 15}, "interband_ε2": {"0.5 eV": 32, "0.75 eV": 31, "1 eV": 26, "1.25 eV": 21, "1.5 eV": 21, "2 eV": 15, "3 eV": 9.5, "5 eV": 4.1}, "colour_CIELAB": {"L*": 76, "a*": 0, "b*": 0, "C*": 0}, "sunlight_absorbed_by_an_opaque_piece_percent": 49, "daylight_through_a_10_nm_film_percent": 30, "width_of_hyperbolic_range_eV": 0.0, "absorption_of_a_small_sphere_in_water_um2_per_um3": {"400 to 700 nm": 20, "700 to 1350 nm": 5.7}, "mean_interband_ε2_from_800_to_2500_nm": 26}, "ground_state": {"method": "r²SCAN", "program": "dft", "energy_above_hull_meV_per_atom": 40, "magnetic_order": "none"}, "notes_on_the_results": {"notes": ["The free electrons' plasma energy is 1.75 eV (2.3 along a, 1.4 along b and 1.4 along c). The plasmon is given for light polarised along a, where the crystal conducts best. That polarisation's ε₁ first rises through zero at 0.32 eV, but with an ε₂ of 70 that is too damped to count as a plasmon. The lowest zero that is sharp, or has little loss, is the plasmon at 7.76 eV. By axis, the lowest plasmons are: 7.76 eV (a zero at 0.32 eV is too damped) along a, none under 8 eV (a zero at 0.18 eV is too damped) along b and none under 8 eV (a zero at 0.21 eV is too damped) along c.", "Up to 8 eV, the mean ε₂ of the transitions between bands has a local peak of 5.5 at 5.7 eV. For light polarised along a, the ε₂ of the transitions between bands is already over 1 at 0.3 eV, the lowest energy that is looked at, so no onset is given. A clear window, in which it stays under 1 just above the plasmon, is looked for only where the plasmon lies under 5 eV.", "At 633 nm, by axis, ε is −5.3 + 16i along a, 1.6 + 16i along b and 11 + 14i along c. Depending on the polarisation, it reflects 57% along a, 48% along b and 43% along c, a contrast of 14 points.", "Between 0.5 and 5 eV, a small sphere of it in water absorbs with its most prominent peak at 4.00 eV, where its cross-section for each volume is 91 μm² per μm³ and ε is −3.0 + 2.4i for the polarisation that absorbs most. The sphere's plasmon needs ε₁ near −3.5 and a small ε₂.", "From 1.08 eV to 2.75 eV, ε₁ is negative for one polarisation and positive for another, and that is the widest of several such stretches. But to count as hyperbolic it has to be larger in size than ε₂ in both, and no such range is 0.05 eV wide. Within that stretch it comes nearest at 1.72 eV, where ε is −10 + 19i along a, 2.2 + 17i along b and 8.5 + 11i along c."]}, "run_times": {"this_property": ["r²SCAN single point with independent-particle optics (4 atoms, 480 k-points, 240-point k-mesh for the optics, 78 bands, k·p interpolation between the k-points): 43 s on 4 vCPUs (AMD EPYC)."]}}